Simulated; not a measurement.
{"property": "XPS core-level shifts at a defect", "host": "zinc-blende CdTe", "formula": "CdTe", "space_group": "F-43m", "defect": "a vacancy of Te", "symbol": "v_Te(0)", "charge": 0, "series": ["Core-level shifts of the host's atoms around native defects in zinc-blende CdTe"], "method": "Every value is calculated by DFT, and not measured, in the plane-wave PAW program VASP 6.6.1. The cell has 216 sites, on a lattice from r²SCAN in our DFT code, with one mean-value k-point, a cutoff of 320 eV and the PAW files Cd and Te_GW. The start is the lowest state of this charge in an earlier search of many sites, shapes and spins, in r²SCAN and HSE06. Its relaxation is in the meta-GGA r²SCAN, as a closed shell. That state's bonds, charges and core levels are used to choose at most three atoms, within 5.5 Å of the defect. On that structure, r²SCAN, the screened hybrid HSE06 and the GGA PBEsol give each one's binding energy as the difference of two total energies (ΔSCF), without and with a whole core hole. Its electron leaves the cell, the valence electrons relax, and the atoms and the other core electrons are held. The hole has no spin, and there is no spin–orbit coupling. Such an energy holds a constant of the PAW file, so only its shift is given, from a reference in the same supercell. Our own code aligns each cell with the perfect one by its far atoms' core levels, and takes out the potential of a charged defect's images, as Kumagai and Oba's point charges (Phys. Rev. B 89, 195205) in the crystal's calculated static permittivity. Bader charges are from critic2, with the smooth valence density summed in the whole density's basins, so they can differ from all-electron ones. The warm-ups start from neutral atoms' density, which in a charged cell draws a harmless warning from VASP's mixer (BRMIX).", "definitions": "A positive shift is to a higher binding energy. It's that between two peaks of one sample, with one Fermi level, in the limit of few defects. A defect that moves the Fermi level also moves all the peaks together, which isn't counted. A charged defect's own potential is counted, with no screening by free carriers or by a nearby defect of the other sign. The initial-state part is from the Kohn–Sham core level in the ground state, and the screening part is the rest, which is negative where the electrons screen the hole better than at the reference. The final state is the one that an SCF with a closed shell reached, and there are no satellites, widths or intensities. Few atoms lie beside a dilute defect, so a shift doesn't show that its peak could be seen. A small v is a vacancy.", "lab_check": "This method missed its lab check, whose mark was a mean miss of 25%. On 36 shifts of a host's atom with one or two known bonds changed, r²SCAN's mean miss was 0.63 eV, or 56% of the measured shifts' mean size (59% in HSE06 and 52% in PBEsol). Of the 34 that were measured at 0.3 eV or more, it gave 33 the right sign and 1 almost no shift, but it gave the smaller shift of Si–H in silicon the wrong sign. All are lines of O, C, Si, Ge or As, so no metal's line was checked, and none was measured at a lone defect in a bulk crystal. They are of the same bond at a surface, at an interface or in a film, where its strain, screening and charge differ. Our shift was too large in 13 of the 14 where our defect was charged (mostly O–H), and too small in 15 of the 22 where it was neutral. On 6 shifts between two forms of a guest, mostly in heavily doped or implanted samples, r²SCAN's mean miss was 2.55 eV (89%), with every sign right. Most of that miss is from two shifts in SiO₂ between forms of opposite charge, which it made about 2.5 times too large.", "known_error": "In our tests in r²SCAN, a cell about twice as large moved 35 shifts at 16 charged defects by a mean 0.02 eV (1.5% of their mean size) and at most 0.08, and 12 shifts at 6 neutral ones by a mean 0.04 eV (6%) and at most 0.15, at a deep defect in silicon. A cutoff of 600 eV with harder PAW files for the light elements moved 20 shifts by a mean 0.01 eV (0.7%). Like atoms' core levels in the perfect cells differ by up to 0.04 eV, and mostly by under 0.01, so a shift of under 0.1 eV means little. Searching 61 defects again, with three times the random moves, found a lower state at 7 of their 183 stable charges (4%).", "notes": ["Any electrons in the empty site are counted in its neighbours' Bader charges, and can be shared out unevenly among like atoms, so only their sum is reliable."], "lines": [{"line": "Cd 3d", "atom": "Cd1", "which": "the Cd whose bonds the defect changes most, or one of several such, which is on or near a site of its own, 2.0 Å from the nearest part of the defect", "neighbours_in_r²SCAN": "1 Cd at 2.82 Å and 3 Te at 2.99 to 3.14 Å", "Bader_charge_in_r²SCAN_e": 0.36, "against": "the line of Cd in the perfect crystal", "shift_eV": {"r²SCAN": -0.27, "HSE06": -0.27, "PBEsol": -0.26}, "agreement_between_methods": "The three methods agree on the sign. They span 0.01 eV, or 4% of their mean size.", "parts_in_r²SCAN_eV": {"initial_state": -0.23, "screening": -0.04}, "alignment_and_images_included_in_r²SCAN_eV": -0.04, "reference_sites_in_r²SCAN": [{"neighbours": "4 Te at 2.84 Å", "Bader_charge_e": 0.6}]}, {"line": "Te 3d", "atom": "Te9", "which": "of the Te at and around the defect, the one with the largest initial-state shift, which is on or near a site of its own, 4.5 Å from the nearest part of the defect", "neighbours_in_r²SCAN": "4 Cd at 2.81 to 2.99 Å", "Bader_charge_in_r²SCAN_e": -0.6, "against": "the line of Te in the perfect crystal", "shift_eV": {"r²SCAN": -0.23, "HSE06": -0.24, "PBEsol": -0.2}, "agreement_between_methods": "The three methods agree on the sign. They span 0.04 eV, or 18% of their mean size.", "parts_in_r²SCAN_eV": {"initial_state": -0.19, "screening": -0.04}, "alignment_and_images_included_in_r²SCAN_eV": -0.04, "reference_sites_in_r²SCAN": [{"neighbours": "4 Cd at 2.84 Å", "Bader_charge_e": -0.6}]}, {"line": "Cd 3d", "atom": "Cd4", "which": "of the Cd at and around the defect, the one with the largest initial-state shift, which is on or near a site of its own, 3.4 Å from the nearest part of the defect", "neighbours_in_r²SCAN": "3 Te at 2.76 to 2.77 Å", "Bader_charge_in_r²SCAN_e": 0.57, "against": "the line of Cd in the perfect crystal", "shift_eV": {"r²SCAN": 0.46, "HSE06": 0.5, "PBEsol": 0.43}, "agreement_between_methods": "The three methods agree on the sign. They span 0.07 eV, or 15% of their mean size.", "parts_in_r²SCAN_eV": {"initial_state": 0.41, "screening": 0.05}, "alignment_and_images_included_in_r²SCAN_eV": -0.04, "reference_sites_in_r²SCAN": [{"neighbours": "4 Te at 2.84 Å", "Bader_charge_e": 0.6}]}], "structure_in_r²SCAN": {"shape": "A 4-fold site of Te is empty. Of the host's other atoms, these have drawn together: Cd–Cd from 4.64 to 2.82 Å.", "largest_force_eV_per_Å": 0.02, "triplet_above_the_closed_shell_at_this_structure_and_k_point_eV": 1.63, "nearest_and_most_shifted_atoms": {"columns": "atom, x, y and z (Å from the defect's middle), Bader charge (e), and initial-state shift (eV; Cd 3d and Te 3d) from its own site in the perfect crystal, or for one of the defect's own atoms from its reference", "rows": ["Cd1 -1.418 -0.994 -0.998 +0.36 -0.23", "Cd2 -1.415 1.004 0.998 +0.37 -0.23", "Cd3 1.943 1.979 -1.980 +0.56 +0.41", "Cd4 1.953 -1.986 1.986 +0.57 +0.41", "Te5 -0.127 -3.020 -3.022 -0.60 -0.04", "Te6 -0.126 3.023 3.021 -0.60 -0.04", "Te7 -3.214 0.033 3.179 -0.60 -0.18", "Te8 -3.214 -3.178 -0.032 -0.60 -0.18", "Te9 -3.215 -0.033 -3.181 -0.60 -0.19", "Te10 -3.215 3.182 0.033 -0.60 -0.19", "Te11 3.304 3.306 0.038 -0.59 +0.16", "Te12 3.304 -0.038 -3.306 -0.59 +0.16", "Te13 3.307 0.038 3.309 -0.59 +0.16", "Te14 3.307 -3.309 -0.038 -0.59 +0.16", "Te15 -0.066 -3.318 3.319 -0.59 +0.12", "Te16 -0.067 3.319 -3.319 -0.59 +0.11"]}, "primitive_cell_Å": ["3.2787 -3.2787 0.0000", "-3.2787 0.0000 -3.2787", "3.2787 3.2787 0.0000"], "supercell_matrix": [[-3, -6, -3], [-3, 0, 3], [-3, 0, -3]], "nearest_image_Å": 19.7}, "run_times": ["r²SCAN relaxation in VASP, with core levels and a triplet's single point (215 atoms): 4,056 s on 16 vCPUs (Intel Xeon).", "r²SCAN relaxation of the perfect cell in VASP, with core levels (216 atoms): 1,719 s on 16 vCPUs (AMD EPYC).", "r²SCAN single point in VASP, and its Bader charges in critic2, 2 runs (215 to 216 atoms): 1,410 to 2,111 s each on 16 vCPUs (AMD EPYC).", "r²SCAN single points without a core hole and with each, in VASP, from a semilocal warm-up, 3 runs (215 to 216 atoms): 1,744 to 8,495 s each on 16 vCPUs (AMD EPYC, Intel Xeon).", "HSE06 single point without a core hole, in VASP, from a semilocal warm-up, 2 runs (215 to 216 atoms): 5,432 to 9,702 s each on 16 vCPUs (AMD EPYC, Intel Xeon).", "HSE06 single point with a core hole, in VASP, from a semilocal warm-up, 5 runs (215 to 216 atoms): 4,794 to 8,454 s each on 16 vCPUs (AMD EPYC, Intel Xeon).", "PBEsol single points without a core hole and with each, in VASP, from a semilocal warm-up, 3 runs (215 to 216 atoms): 1,318 to 2,552 s each on 16 vCPUs (AMD EPYC, Intel Xeon).", "PBEsol single point without a core hole, in VASP, from a semilocal warm-up (216 atoms): 646 s on 16 vCPUs (Intel Xeon)."]}